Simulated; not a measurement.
{"formula": "LuNiSi3", "space_group": "Cmmm", "property": "sound speeds, the Debye temperature, and rough estimates of the thermal conductivity", "method": {"name": "Christoffel's equation for sound, starting from the crystal as relaxed in rVV10", "program": "VASP 6.6.1", "in_general": "The elastic constants, from strained cells in the ground state's own method, give the speeds and the Debye temperature. Cahill's model gives the conductivity of a glass, and Slack's formula a rough one for the crystal, with no scattering calculated and the anharmonicity guessed from Poisson's ratio. In our test on 51 measured crystals, with r²SCAN's elastic constants, Slack's was typically off by a factor of 2.6, either way. The ground state's own program gives the stresses. Our own scripts fit the elastic constants to them, and apply the published formulas."}, "caution": "Some of these results are doubtful; see the notes after them.", "values": {"longitudinal_sound_speed_of_a_polycrystal_in_km/s": null, "shear_sound_speed_of_a_polycrystal_in_km/s": null, "Debye_mean_of_the_sound_speeds_in_km/s": null, "highest_sound_speed_in_any_direction_in_km/s": null, "lowest_sound_speed_in_any_direction_in_km/s": null, "acoustic_impedance_of_a_polycrystal_in_MRayl": null, "Debye_temperature_from_the_elastic_constants_in_K": null, "least_lattice_thermal_conductivity_at_300_K_by_Cahill's_model_in_W/(m_K)": null, "lattice_thermal_conductivity_at_300_K_by_Slack's_formula_in_W/(m_K)": null}, "structure": {"cell": {"a": 3.927, "b": 20.94, "c": 3.921}, "sites": [["Lu", "4i", 0, 0.1695, 0], ["Ni", "4j", 0, 0.3885, 0.5], ["Si", "4i", 0, 0.4436, 0], ["Si", "4j", 0, 0.0565, 0.5], ["Si", "4j", 0, 0.2815, 0.5]], "relaxed_in": "rVV10", "starting_structure": "a calculated one, made by putting other elements into a structure from the Materials Project or the Crystallography Open Database and relaxing it with the learned potential PET-OMat"}, "notes_on_the_results": {"notes": ["Sound, from the elastic constants by VASP's rVV10: not settled, since a strained cell's calculation failed."]}, "run_times": {"this_calculation": ["The learned potential PET-OMat, finite-difference Hessian to precondition DFT's relaxation, 4 runs (10 atoms): 9 to 10 s each on 4 vCPUs (AMD EPYC), summing to 37 s.", "VASP, rVV10 relaxation in a fixed cell for the elastic constants, 3 runs (10 atoms, 15×15×15 k-mesh): from 2.2 h to 4.4 h (both of those: 3 steps) on 16 vCPUs, summing to 9.4 h.", "VASP, rVV10 relaxation in a fixed cell for the elastic constants, unfinished (10 atoms, 15×15×15 k-mesh): 6.0 h on 16 vCPUs (AMD EPYC).", "Together these used 247 vCPU-hours."]}}